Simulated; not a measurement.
{"formula": "CaNiP2O7", "space_group": "P-1", "property": "magnetic ground state among collinear orders", "method": {"name": "r²SCAN+U (U = 2.4 eV on Ni)", "program": "dft", "known_error": "On oxides and halides with a U in our tests, it told rightly whether a magnet has a net moment or is an antiferromagnet in 158 of 184, missed measured ordered moments by 0.3 μB on average, and gave an order to 10 of 11 that really have none."}, "notes": ["The moments are spins alone, and a site's is that within a sphere whose radius is about 0.4 of its atom's shortest bond.", "A label such as O5 counts that element's sites, in the structure's order.", "In our tests on oxides of divalent Mn or Ni, the gap in r²SCAN with a U was mostly too narrow, by up to 1.8 eV."], "caution": "Some of these results are doubtful; see the notes after them.", "values": {"magnetic_order": "antiferromagnetic", "kind_of_order_is_decided_in_this_method": true, "net_moment_μB_per_formula_unit": 0.0, "site_moments_μB": {"Ni": [1.75, -1.75], "O5": [0.04, -0.04]}, "list_of_orders": [{"order": "the ground state's order (spins opposed in none of the Ni–Ni pairs at 3.29 Å, none at 4.86 Å, all at 5.18 Å and all at 5.21 Å)", "energy_meV_per_magnetic_atom": -1.6}, {"order": "spins opposed in none of the Ni–Ni pairs at 3.29 Å, all at 4.86 Å, none at 5.18 Å and all at 5.21 Å", "energy_meV_per_magnetic_atom": -1.1}, {"order": "spins opposed in none of the Ni–Ni pairs at 3.29 Å, all at 4.86 Å, all at 5.18 Å and all at 5.21 Å", "energy_meV_per_magnetic_atom": -1.1}, {"order": "spins opposed in none of the Ni–Ni pairs at 3.29 Å, none at 4.86 Å, none at 5.18 Å and all at 5.21 Å", "energy_meV_per_magnetic_atom": -0.8}, {"order": "spins opposed in all of the Ni–Ni pairs at 3.29 Å, none at 4.86 Å, all at 5.18 Å and all at 5.21 Å", "energy_meV_per_magnetic_atom": -0.7}, {"order": "parallel spins", "energy_meV_per_magnetic_atom": 0}]}, "structure": {"cell": {"a": 6.399, "b": 6.511, "c": 6.576, "alpha": 66.28, "beta": 87.59, "gamma": 82.68}, "sites": [["Ca", "2i", 0.1356, 0.234, 0.3148], ["Ni", "2i", 0.3533, 0.4004, 0.7215], ["P", "2i", 0.1412, 0.7315, 0.2483], ["P", "2i", 0.3738, 0.8605, 0.8285], ["O", "2i", 0.0303, 0.3925, 0.7902], ["O", "2i", 0.0643, 0.8832, 0.3635], ["O", "2i", 0.2227, 0.8952, 0.0176], ["O", "2i", 0.2715, 0.7057, 0.7534], ["O", "2i", 0.3277, 0.5511, 0.3658], ["O", "2i", 0.3778, 0.1012, 0.6561], ["O", "2i", 0.4113, 0.2462, 0.0608]], "relaxed_in": "r²SCAN+U (U = 2.4 eV on Ni)", "starting_structure": "a measured one from the Crystallography Open Database"}, "ground_state": {"method": "r²SCAN+U", "program": "dft", "energy_above_hull_meV_per_atom": 5}, "notes_on_the_results": {"notes": ["By their coarse meshes of k-points, the list's energies can be several meV off.", "Spins are parallel out to 4.86 Å, and opposed in all of the Ni–Ni pairs at 5.18 Å and in all at 5.21 Å. The spins form alternating (1 −1 0) layers, 4.1 Å apart.", "This is the lowest state found from 17 collinear starts. The list's distances and energies, per Ni, are from rougher runs with fewer k-points, on the structure relaxed from parallel spins. With the full k-points, and relaxed only where that promised a gain, this state lies 1.7 meV per Ni below parallel spins. The list leaves out further states, from −0.8 up."]}}